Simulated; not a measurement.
{"material": "amorphous La₀.₈Sc₀.₂O₁.₅ on 4H-SiC", "family": "amorphous insulators on GaN and silicon carbide", "design": {"channel": "4H-SiC", "host": "La", "guest": "Sc", "share": 0.2, "nitrogen": 0}, "what": "one periodic stack of amorphous La₀.₈Sc₀.₂O₁.₅ and 4H-SiC(0001), with two interfaces", "formula": "La27Sc7C120H24O63Si120", "method": "Quenched from the melt with the learned potential PET-MAD, and partly relaxed in r²SCAN with the channel's inner planes held. The barriers use this stack's line-up, HSE06 edges for the channel, and dielectric-dependent PBE0 edges for the vibrating glass. The channel is two mirrored halves, whose backs are capped with hydrogen and face each other across a gap.", "check_against_measurements": {"summary": "Barriers for holes were compared with 18 photoemission values from three groups, mostly of simple oxides on GaN. A change of insulator within one group's values was 0.63 eV off, against 1.03 eV for predicting no change, but among the metal oxides alone it was hardly better than predicting no change. Barriers for electrons failed the same check (1.6 eV off, no better than no change), and oxynitrides, the interface's own dipole and the other properties are unchecked.", "properties": {"barrier for holes": {"bar": "missed, with an error in a change of 0.63 eV, where 0.5 was allowed and predicting no change gives 1.03", "least_change_taken_as_resolved": "0.65 eV"}}, "failed": {"barrier for electrons": "an error in a change of 1.63 eV, against a bar of 0.50 and 1.60 for predicting no change"}}, "caveats": ["The hybrid's gaps of these glasses can miss those of real films by about 2 eV either way. Silica's is 9.9 eV against a measured 8.9 (Afanas'ev and Stesmans, 2000), and MgO's barriers on GaN are 2.3 eV for holes and 0.1 for electrons, against a measured 1.2 and 2.8 (Supardan and colleagues, 2019)."], "caution": "Some of these results are doubtful; see the notes after them.", "quench_ps": 13.8, "barriers_ev": {"electrons": -0.551, "holes": 2.739}, "r2scan_gap_at_one_k_point_ev": 1.717, "largest_force_left_ev_angstrom": 0.139, "structure_from_learned_potential": {"lattice_angstrom": [[9.228, 5.328, 0.0], [-9.228, 5.328, 0.0], [0.0, 0.0, 46.059]], "sites_fractional": [["Si", 0.0048, 0.5033, 0.5944], ["Si", 0.1713, 0.8318, 0.5953], ["Si", 0.9955, 0.0036, 0.5954], ["Si", 0.165, 0.3324, 0.5953], ["Si", 0.3343, 0.668, 0.5936], ["Si", 0.323, 0.1587, 0.5949], ["Si", 0.4965, 0.4963, 0.5963], ["Si", 0.6671, 0.8412, 0.5954], ["Si", 0.5017, 0.0067, 0.5944], ["Si", 0.6631, 0.3337, 0.5954], ["Si", 0.8348, 0.67, 0.5974], ["Si", 0.8327, 0.1756, 0.5942], ["C", 0.168, 0.6675, 0.5802], ["C", 0.3323, 0.9993, 0.5808], ["C", 0.1626, 0.1664, 0.5812], ["C", 0.3331, 0.4992, 0.5816], ["C", 0.5002, 0.837, 0.5813], ["C", 0.4945, 0.3297, 0.5822], ["C", 0.6659, 0.6685, 0.5834], ["C", 0.832, 0.0051, 0.5813], ["C", 0.666, 0.1713, 0.5805], ["C", 0.8335, 0.5022, 0.5828], ["C", 0.0016, 0.836, 0.5831], ["C", 0.0021, 0.3367, 0.5807], ["Si", 0.1668, 0.6669, 0.5398], ["Si", 0.333, 0.9998, 0.5402], ["Si", 0.1658, 0.1666, 0.5403], ["Si", 0.3333, 0.4995, 0.5405], ["Si", 0.5002, 0.8341, 0.5403], ["Si", 0.4988, 0.3325, 0.5407], ["Si", 0.6665, 0.6669, 0.5413], ["Si", 0.8331, 0.0008, 0.5404], ["Si", 0.6664, 0.1676, 0.54], ["Si", 0.8332, 0.5005, 0.541], ["Si", 0.0002, 0.8337, 0.5411], ["Si", 0.0006, 0.3339, 0.5401], ["C", 0.1667, 0.5, 0.5268], ["C", 0.3333, 0.8333, 0.5268], ["C", 0.1667, 1.0, 0.5268], ["C", 0.3333, 0.3333, 0.5268], ["C", 0.5, 0.6667, 0.5268], ["C", 0.5, 0.1667, 0.5268], ["C", 0.6667, 0.5, 0.5268], ["C", 0.8333, 0.8333, 0.5268], ["C", 0.6667, 1.0, 0.5268], ["C", 0.8333, 0.3333, 0.5268], ["C", 0.0, 0.6667, 0.5268], ["C", 0.0, 0.1667, 0.5268], ["Si", 0.1667, 0.5, 0.4857], ["Si", 0.3333, 0.8333, 0.4857], ["Si", 0.1667, 1.0, 0.4857], ["Si", 0.3333, 0.3333, 0.4857], ["Si", 0.5, 0.6667, 0.4857], ["Si", 0.5, 0.1667, 0.4857], ["Si", 0.6667, 0.5, 0.4857], ["Si", 0.8333, 0.8333, 0.4857], ["Si", 0.6667, 1.0, 0.4857], ["Si", 0.8333, 0.3333, 0.4857], ["Si", 0.0, 0.6667, 0.4857], ["Si", 0.0, 0.1667, 0.4857], ["C", 0.1667, 0.6667, 0.472], ["C", 0.3333, 0.0, 0.472], ["C", 0.1667, 0.1667, 0.472], ["C", 0.3333, 0.5, 0.472], ["C", 0.5, 0.8333, 0.472], ["C", 0.5, 0.3333, 0.472], ["C", 0.6667, 0.6667, 0.472], ["C", 0.8333, 0.0, 0.472], ["C", 0.6667, 0.1667, 0.472], ["C", 0.8333, 0.5, 0.472], ["C", 0.0, 0.8333, 0.472], ["C", 0.0, 0.3333, 0.472], ["Si", 0.1667, 0.6667, 0.431], ["Si", 0.3333, 0.0, 0.431], ["Si", 0.1667, 0.1667, 0.431], ["Si", 0.3333, 0.5, 0.431], ["Si", 0.5, 0.8333, 0.431], ["Si", 0.5, 0.3333, 0.431], ["Si", 0.6667, 0.6667, 0.431], ["Si", 0.8333, 0.0, 0.431], ["Si", 0.6667, 0.1667, 0.431], ["Si", 0.8333, 0.5, 0.431], ["Si", 0.0, 0.8333, 0.431], ["Si", 0.0, 0.3333, 0.431], ["C", 1.0, 0.5, 0.4174], ["C", 0.1667, 0.8333, 0.4174], ["C", 0.0, 0.0, 0.4174], ["C", 0.1667, 0.3333, 0.4174], ["C", 0.3333, 0.6667, 0.4174], ["C", 0.3333, 0.1667, 0.4174], ["C", 0.5, 0.5, 0.4174], ["C", 0.6667, 0.8333, 0.4174], ["C", 0.5, 1.0, 0.4174], ["C", 0.6667, 0.3333, 0.4174], ["C", 0.8333, 0.6667, 0.4174], ["C", 0.8333, 0.1667, 0.4174], ["Si", 1.0, 0.5, 0.3763], ["Si", 0.1667, 0.8333, 0.3763], ["Si", 0.0, 0.0, 0.3763], ["Si", 0.1667, 0.3333, 0.3763], ["Si", 0.3333, 0.6667, 0.3763], ["Si", 0.3333, 0.1667, 0.3763], ["Si", 0.5, 0.5, 0.3763], ["Si", 0.6667, 0.8333, 0.3763], ["Si", 0.5, 1.0, 0.3763], ["Si", 0.6667, 0.3333, 0.3763], ["Si", 0.8333, 0.6667, 0.3763], ["Si", 0.8333, 0.1667, 0.3763], ["C", 0.1667, 0.6667, 0.3626], ["C", 0.3333, 0.0, 0.3626], ["C", 0.1667, 0.1667, 0.3626], ["C", 0.3333, 0.5, 0.3626], ["C", 0.5, 0.8333, 0.3626], ["C", 0.5, 0.3333, 0.3626], ["C", 0.6667, 0.6667, 0.3626], ["C", 0.8333, 0.0, 0.3626], ["C", 0.6667, 0.1667, 0.3626], ["C", 0.8333, 0.5, 0.3626], ["C", 0.0, 0.8333, 0.3626], ["C", 0.0, 0.3333, 0.3626], ["H", 0.1667, 0.6667, 0.3394], ["H", 0.3333, 0.0, 0.3394], ["H", 0.1667, 0.1667, 0.3394], ["H", 0.3333, 0.5, 0.3394], ["H", 0.5, 0.8333, 0.3394], ["H", 0.5, 0.3333, 0.3394], ["H", 0.6667, 0.6667, 0.3394], ["H", 0.8333, 0.0, 0.3394], ["H", 0.6667, 0.1667, 0.3394], ["H", 0.8333, 0.5, 0.3394], ["H", 0.0, 0.8333, 0.3394], ["H", 0.0, 0.3333, 0.3394], ["Si", 0.9974, 0.4991, 0.9986], ["Si", 0.1697, 0.8372, 0.9984], ["Si", 0.9948, 0.9942, 0.9989], ["Si", 0.1691, 0.3391, 0.9992], ["Si", 0.3338, 0.6663, 0.9995], ["Si", 0.3248, 0.1682, 0.0001], ["Si", 0.5017, 0.4955, 0.0009], ["Si", 0.6663, 0.8281, 0.9996], ["Si", 0.4989, 0.9973, 0.0004], ["Si", 0.6556, 0.3216, 0.0012], ["Si", 0.834, 0.6628, 0.0004], ["Si", 0.839, 0.1683, 0.9997], ["C", 0.1658, 0.6671, 0.0123], ["C", 0.3335, 0.0027, 0.0132], ["C", 0.1582, 0.1653, 0.0132], ["C", 0.3357, 0.5012, 0.0136], ["C", 0.5005, 0.831, 0.0132], ["C", 0.4943, 0.3283, 0.0149], ["C", 0.6683, 0.6648, 0.0138], ["C", 0.8313, 0.9969, 0.013], ["C", 0.668, 0.162, 0.0138], ["C", 0.8284, 0.4936, 0.013], ["C", 0.0006, 0.8319, 0.013], ["C", 0.0018, 0.3363, 0.0132], ["Si", 0.1664, 0.6667, 0.054], ["Si", 0.3332, 0.0005, 0.0543], ["Si", 0.1647, 0.1663, 0.0544], ["Si", 0.3335, 0.5002, 0.0545], ["Si", 0.5002, 0.8328, 0.0545], ["Si", 0.4987, 0.3322, 0.0552], ["Si", 0.6671, 0.6666, 0.0548], ["Si", 0.8331, 0.9995, 0.0544], ["Si", 0.6671, 0.1657, 0.0547], ["Si", 0.8326, 0.4988, 0.0544], ["Si", 0.0005, 0.8335, 0.0543], ["Si", 0.0005, 0.3342, 0.0544], ["C", 0.1667, 0.5, 0.0682], ["C", 0.3333, 0.8333, 0.0682], ["C", 0.1667, 1.0, 0.0682], ["C", 0.3333, 0.3333, 0.0682], ["C", 0.5, 0.6667, 0.0682], ["C", 0.5, 0.1667, 0.0682], ["C", 0.6667, 0.5, 0.0682], ["C", 0.8333, 0.8333, 0.0682], ["C", 0.6667, 1.0, 0.0682], ["C", 0.8333, 0.3333, 0.0682], ["C", 0.0, 0.6667, 0.0682], ["C", 0.0, 0.1667, 0.0682], ["Si", 0.1667, 0.5, 0.1093], ["Si", 0.3333, 0.8333, 0.1093], ["Si", 0.1667, 1.0, 0.1093], ["Si", 0.3333, 0.3333, 0.1093], ["Si", 0.5, 0.6667, 0.1093], ["Si", 0.5, 0.1667, 0.1093], ["Si", 0.6667, 0.5, 0.1093], ["Si", 0.8333, 0.8333, 0.1093], ["Si", 0.6667, 1.0, 0.1093], ["Si", 0.8333, 0.3333, 0.1093], ["Si", 0.0, 0.6667, 0.1093], ["Si", 0.0, 0.1667, 0.1093], ["C", 0.1667, 0.6667, 0.123], ["C", 0.3333, 0.0, 0.123], ["C", 0.1667, 0.1667, 0.123], ["C", 0.3333, 0.5, 0.123], ["C", 0.5, 0.8333, 0.123], ["C", 0.5, 0.3333, 0.123], ["C", 0.6667, 0.6667, 0.123], ["C", 0.8333, 0.0, 0.123], ["C", 0.6667, 0.1667, 0.123], ["C", 0.8333, 0.5, 0.123], ["C", 0.0, 0.8333, 0.123], ["C", 0.0, 0.3333, 0.123], ["Si", 0.1667, 0.6667, 0.164], ["Si", 0.3333, 0.0, 0.164], ["Si", 0.1667, 0.1667, 0.164], ["Si", 0.3333, 0.5, 0.164], ["Si", 0.5, 0.8333, 0.164], ["Si", 0.5, 0.3333, 0.164], ["Si", 0.6667, 0.6667, 0.164], ["Si", 0.8333, 0.0, 0.164], ["Si", 0.6667, 0.1667, 0.164], ["Si", 0.8333, 0.5, 0.164], ["Si", 0.0, 0.8333, 0.164], ["Si", 0.0, 0.3333, 0.164], ["C", 1.0, 0.5, 0.1775], ["C", 0.1667, 0.8333, 0.1775], ["C", 0.0, 0.0, 0.1775], ["C", 0.1667, 0.3333, 0.1775], ["C", 0.3333, 0.6667, 0.1775], ["C", 0.3333, 0.1667, 0.1775], ["C", 0.5, 0.5, 0.1775], ["C", 0.6667, 0.8333, 0.1775], ["C", 0.5, 1.0, 0.1775], ["C", 0.6667, 0.3333, 0.1775], ["C", 0.8333, 0.6667, 0.1775], ["C", 0.8333, 0.1667, 0.1775], ["Si", 1.0, 0.5, 0.2187], ["Si", 0.1667, 0.8333, 0.2187], ["Si", 0.0, 0.0, 0.2187], ["Si", 0.1667, 0.3333, 0.2187], ["Si", 0.3333, 0.6667, 0.2187], ["Si", 0.3333, 0.1667, 0.2187], ["Si", 0.5, 0.5, 0.2187], ["Si", 0.6667, 0.8333, 0.2187], ["Si", 0.5, 1.0, 0.2187], ["Si", 0.6667, 0.3333, 0.2187], ["Si", 0.8333, 0.6667, 0.2187], ["Si", 0.8333, 0.1667, 0.2187], ["C", 0.1667, 0.6667, 0.2324], ["C", 0.3333, 0.0, 0.2324], ["C", 0.1667, 0.1667, 0.2324], ["C", 0.3333, 0.5, 0.2324], ["C", 0.5, 0.8333, 0.2324], ["C", 0.5, 0.3333, 0.2324], ["C", 0.6667, 0.6667, 0.2324], ["C", 0.8333, 0.0, 0.2324], ["C", 0.6667, 0.1667, 0.2324], ["C", 0.8333, 0.5, 0.2324], ["C", 0.0, 0.8333, 0.2324], ["C", 0.0, 0.3333, 0.2324], ["H", 0.1667, 0.6667, 0.2556], ["H", 0.3333, 0.0, 0.2556], ["H", 0.1667, 0.1667, 0.2556], ["H", 0.3333, 0.5, 0.2556], ["H", 0.5, 0.8333, 0.2556], ["H", 0.5, 0.3333, 0.2556], ["H", 0.6667, 0.6667, 0.2556], ["H", 0.8333, 0.0, 0.2556], ["H", 0.6667, 0.1667, 0.2556], ["H", 0.8333, 0.5, 0.2556], ["H", 0.0, 0.8333, 0.2556], ["H", 0.0, 0.3333, 0.2556], ["La", 0.4659, 0.7321, 0.8605], ["Sc", 0.1792, 0.4918, 0.6537], ["O", 0.5436, 0.1652, 0.822], ["O", 0.5477, 0.2808, 0.7646], ["O", 0.671, 0.8593, 0.6311], ["Sc", 0.3561, 0.4986, 0.7161], ["O", 0.0202, 0.414, 0.6873], ["O", 0.2745, 0.8927, 0.8993], ["O", 0.3583, 0.6039, 0.6815], ["Sc", 0.8237, 0.7918, 0.9371], ["La", 0.1696, 0.6826, 0.93], ["La", 0.0308, 0.7569, 0.7785], ["O", 0.9495, 0.9851, 0.8407], ["O", 0.328, 0.0077, 0.6882], ["O", 0.9497, 0.9206, 0.7673], ["La", 0.6308, 0.6778, 0.662], ["O", 0.7721, 0.6222, 0.7807], ["La", 0.8635, 0.0888, 0.6657], ["O", 0.1821, 0.8515, 0.963], ["O", 0.7605, 0.6047, 0.6908], ["O", 0.2668, 0.1787, 0.8973], ["O", 0.6558, 0.336, 0.6313], ["O", 0.8404, 0.6606, 0.9645], ["La", 0.4654, 0.6022, 0.9327], ["O", 0.2669, 0.4471, 0.8358], ["La", 0.1119, 0.1382, 0.7367], ["O", 0.6847, 0.7043, 0.855], ["O", 0.9551, 0.6797, 0.8299], ["O", 0.6457, 0.9086, 0.6902], ["O", 0.527, 0.7393, 0.8047], ["O", 0.6267, 0.292, 0.9664], ["La", 0.0926, 0.5621, 0.8523], ["O", 0.9777, 0.9775, 0.9623], ["La", 0.7679, 0.8013, 0.8098], ["O", 0.9138, 0.1769, 0.7348], ["La", 0.1518, 0.9522, 0.8672], ["O", 0.5376, 0.6163, 0.7387], ["O", 0.9343, 0.8647, 0.8975], ["O", 0.5066, 0.0204, 0.6296], ["Sc", 0.8086, 0.9342, 0.8754], ["O", 0.6832, 0.4227, 0.8588], ["La", 0.4828, 0.0959, 0.7311], ["O", 0.8576, 0.1721, 0.9641], ["O", 0.2971, 0.9855, 0.7752], ["Sc", 0.8096, 0.6283, 0.874], ["O", 0.3418, 0.3093, 0.7074], ["La", 0.6803, 0.0283, 0.9335], ["O", 0.6703, 0.8173, 0.9631], ["La", 0.7183, 0.1998, 0.8625], ["O", 0.186, 0.8241, 0.6307], ["O", 0.29, 0.5919, 0.8955], ["O", 0.6278, 0.197, 0.908], ["O", 0.4931, 0.4841, 0.6322], ["La", 0.7247, 0.9017, 0.7353], ["La", 0.7771, 0.4406, 0.9337], ["La", 0.6877, 0.4936, 0.7347], ["O", 0.9755, 0.9911, 0.6971], ["O", 0.9638, 0.5794, 0.8924], ["O", 0.179, 0.3561, 0.9636], ["O", 0.4963, 0.99, 0.9648], ["Sc", 0.3759, 0.1863, 0.7965], ["La", 0.8399, 0.4659, 0.6633], ["O", 0.6331, 0.8267, 0.9042], ["O", 0.5768, 0.971, 0.7551], ["O", 0.8331, 0.1977, 0.629], ["O", 0.8386, 0.6735, 0.6334], ["La", 0.4178, 0.8589, 0.6633], ["O", 0.1967, 0.445, 0.7448], ["La", 0.4755, 0.9363, 0.8024], ["La", 0.3895, 0.0888, 0.9326], ["O", 0.8797, 0.1265, 0.8954], ["La", 0.383, 0.5099, 0.7872], ["O", 0.1619, 0.3315, 0.6312], ["O", 0.3397, 0.6706, 0.9636], ["O", 0.0241, 0.5116, 0.6301], ["O", 0.2246, 0.2433, 0.7824], ["La", 0.0734, 0.2149, 0.8219], ["La", 0.4304, 0.3576, 0.8603], ["O", 0.6407, 0.2906, 0.7002], ["O", 0.659, 0.9672, 0.8471], ["La", 0.09, 0.1798, 0.9319], ["Sc", 0.9986, 0.3937, 0.7307], ["O", 0.2993, 0.1738, 0.9651], ["O", 0.2635, 0.154, 0.8358], ["O", 0.2896, 0.7738, 0.8342], ["O", 0.9223, 0.3403, 0.8306], ["O", 0.5121, 0.4892, 0.966], ["O", 0.9359, 0.5279, 0.7496], ["La", 0.7264, 0.4145, 0.8076], ["La", 0.0941, 0.9225, 0.6613], ["O", 0.4976, 0.4063, 0.8121], ["O", 0.9844, 0.0092, 0.6312], ["O", 0.2935, 0.1319, 0.6302], ["O", 0.7006, 0.5948, 0.9125], ["O", 0.9904, 0.503, 0.9628], ["La", 0.4521, 0.262, 0.6646], ["O", 0.3323, 0.6651, 0.6292]]}, "structure_after_r2scan": {"lattice_angstrom": [[9.228, 5.328, 0.0], [-9.228, 5.328, 0.0], [0.0, 0.0, 46.059]], "sites_fractional": [["Si", 0.0095, 0.5016, 0.5939], ["Si", 0.1683, 0.8301, 0.5945], ["Si", 0.9964, 0.9983, 0.5962], ["Si", 0.1655, 0.3305, 0.5956], ["Si", 0.3363, 0.6719, 0.5935], ["Si", 0.3246, 0.1584, 0.5954], ["Si", 0.5001, 0.4979, 0.5974], ["Si", 0.6648, 0.8375, 0.5945], ["Si", 0.5004, 0.0071, 0.5939], ["Si", 0.6683, 0.3343, 0.5953], ["Si", 0.837, 0.6669, 0.5954], ["Si", 0.8317, 0.1697, 0.5949], ["C", 0.1693, 0.6675, 0.5798], ["C", 0.331, 0.9987, 0.5807], ["C", 0.1631, 0.1645, 0.5819], ["C", 0.3344, 0.4999, 0.5827], ["C", 0.5009, 0.8382, 0.5807], ["C", 0.497, 0.3301, 0.583], ["C", 0.6669, 0.6669, 0.5829], ["C", 0.833, 0.0017, 0.5818], ["C", 0.6677, 0.1701, 0.5807], ["C", 0.8373, 0.5005, 0.5821], ["C", 0.0011, 0.8342, 0.582], ["C", 0.0014, 0.3323, 0.581], ["Si", 0.167, 0.6669, 0.5397], ["Si", 0.3327, 0.9997, 0.5401], ["Si", 0.1656, 0.1661, 0.5406], ["Si", 0.3335, 0.4995, 0.5409], ["Si", 0.5001, 0.8344, 0.54], ["Si", 0.4991, 0.3324, 0.5411], ["Si", 0.6665, 0.6664, 0.541], ["Si", 0.8336, 0.0004, 0.5406], ["Si", 0.6669, 0.1674, 0.5401], ["Si", 0.8342, 0.4999, 0.5406], ["Si", 0.0001, 0.8337, 0.5407], ["Si", 0.0003, 0.3329, 0.5403], ["C", 0.1667, 0.5, 0.5268], ["C", 0.3333, 0.8333, 0.5268], ["C", 0.1667, 1.0, 0.5268], ["C", 0.3333, 0.3333, 0.5268], ["C", 0.5, 0.6667, 0.5268], ["C", 0.5, 0.1667, 0.5268], ["C", 0.6667, 0.5, 0.5268], ["C", 0.8333, 0.8333, 0.5268], ["C", 0.6667, 1.0, 0.5268], ["C", 0.8333, 0.3333, 0.5268], ["C", 0.0, 0.6667, 0.5268], ["C", 0.0, 0.1667, 0.5268], ["Si", 0.1667, 0.5, 0.4857], ["Si", 0.3333, 0.8333, 0.4857], ["Si", 0.1667, 1.0, 0.4857], ["Si", 0.3333, 0.3333, 0.4857], ["Si", 0.5, 0.6667, 0.4857], ["Si", 0.5, 0.1667, 0.4857], ["Si", 0.6667, 0.5, 0.4857], ["Si", 0.8333, 0.8333, 0.4857], ["Si", 0.6667, 1.0, 0.4857], ["Si", 0.8333, 0.3333, 0.4857], ["Si", 0.0, 0.6667, 0.4857], ["Si", 0.0, 0.1667, 0.4857], ["C", 0.1667, 0.6667, 0.472], ["C", 0.3333, 0.0, 0.472], ["C", 0.1667, 0.1667, 0.472], ["C", 0.3333, 0.5, 0.472], ["C", 0.5, 0.8333, 0.472], ["C", 0.5, 0.3333, 0.472], ["C", 0.6667, 0.6667, 0.472], ["C", 0.8333, 0.0, 0.472], ["C", 0.6667, 0.1667, 0.472], ["C", 0.8333, 0.5, 0.472], ["C", 0.0, 0.8333, 0.472], ["C", 0.0, 0.3333, 0.472], ["Si", 0.1667, 0.6667, 0.431], ["Si", 0.3333, 0.0, 0.431], ["Si", 0.1667, 0.1667, 0.431], ["Si", 0.3333, 0.5, 0.431], ["Si", 0.5, 0.8333, 0.431], ["Si", 0.5, 0.3333, 0.431], ["Si", 0.6667, 0.6667, 0.431], ["Si", 0.8333, 0.0, 0.431], ["Si", 0.6667, 0.1667, 0.431], ["Si", 0.8333, 0.5, 0.431], ["Si", 0.0, 0.8333, 0.431], ["Si", 0.0, 0.3333, 0.431], ["C", 1.0, 0.5, 0.4174], ["C", 0.1667, 0.8333, 0.4174], ["C", 0.0, 0.0, 0.4174], ["C", 0.1667, 0.3333, 0.4174], ["C", 0.3333, 0.6667, 0.4174], ["C", 0.3333, 0.1667, 0.4174], ["C", 0.5, 0.5, 0.4174], ["C", 0.6667, 0.8333, 0.4174], ["C", 0.5, 1.0, 0.4174], ["C", 0.6667, 0.3333, 0.4174], ["C", 0.8333, 0.6667, 0.4174], ["C", 0.8333, 0.1667, 0.4174], ["Si", 1.0, 0.5, 0.3763], ["Si", 0.1667, 0.8333, 0.3763], ["Si", 0.0, 0.0, 0.3763], ["Si", 0.1667, 0.3333, 0.3763], ["Si", 0.3333, 0.6667, 0.3763], ["Si", 0.3333, 0.1667, 0.3763], ["Si", 0.5, 0.5, 0.3763], ["Si", 0.6667, 0.8333, 0.3763], ["Si", 0.5, 1.0, 0.3763], ["Si", 0.6667, 0.3333, 0.3763], ["Si", 0.8333, 0.6667, 0.3763], ["Si", 0.8333, 0.1667, 0.3763], ["C", 0.1667, 0.6667, 0.3626], ["C", 0.3333, 0.0, 0.3626], ["C", 0.1667, 0.1667, 0.3626], ["C", 0.3333, 0.5, 0.3626], ["C", 0.5, 0.8333, 0.3626], ["C", 0.5, 0.3333, 0.3626], ["C", 0.6667, 0.6667, 0.3626], ["C", 0.8333, 0.0, 0.3626], ["C", 0.6667, 0.1667, 0.3626], ["C", 0.8333, 0.5, 0.3626], ["C", 0.0, 0.8333, 0.3626], ["C", 0.0, 0.3333, 0.3626], ["H", 0.1667, 0.6667, 0.3394], ["H", 0.3333, 0.0, 0.3394], ["H", 0.1667, 0.1667, 0.3394], ["H", 0.3333, 0.5, 0.3394], ["H", 0.5, 0.8333, 0.3394], ["H", 0.5, 0.3333, 0.3394], ["H", 0.6667, 0.6667, 0.3394], ["H", 0.8333, 0.0, 0.3394], ["H", 0.6667, 0.1667, 0.3394], ["H", 0.8333, 0.5, 0.3394], ["H", 0.0, 0.8333, 0.3394], ["H", 0.0, 0.3333, 0.3394], ["Si", 0.0001, 0.5011, 0.999], ["Si", 0.1699, 0.8385, 0.9989], ["Si", 0.9943, 0.9949, 0.999], ["Si", 0.1688, 0.339, 0.9996], ["Si", 0.3354, 0.6662, 0.9999], ["Si", 0.3258, 0.1681, 0.0003], ["Si", 0.5015, 0.4961, 0.0011], ["Si", 0.6666, 0.829, 0.9999], ["Si", 0.5003, 0.9976, 0.0002], ["Si", 0.6562, 0.3227, 0.0009], ["Si", 0.8336, 0.6638, 0.0002], ["Si", 0.8386, 0.1698, 0.0003], ["C", 0.1677, 0.6685, 0.0125], ["C", 0.335, 0.0033, 0.0132], ["C", 0.1591, 0.1653, 0.0132], ["C", 0.3357, 0.5008, 0.0138], ["C", 0.5009, 0.8317, 0.0134], ["C", 0.4951, 0.3291, 0.0147], ["C", 0.6681, 0.6651, 0.0139], ["C", 0.8315, 0.9981, 0.0131], ["C", 0.6678, 0.1632, 0.0139], ["C", 0.8293, 0.4948, 0.0127], ["C", 0.0004, 0.8324, 0.013], ["C", 0.0023, 0.3371, 0.0136], ["Si", 0.1668, 0.6669, 0.0541], ["Si", 0.3337, 0.0008, 0.0544], ["Si", 0.1647, 0.1662, 0.0544], ["Si", 0.3335, 0.5001, 0.0546], ["Si", 0.5003, 0.833, 0.0545], ["Si", 0.4988, 0.3323, 0.0551], ["Si", 0.667, 0.6666, 0.0547], ["Si", 0.833, 0.9995, 0.0544], ["Si", 0.6669, 0.1658, 0.0547], ["Si", 0.8325, 0.4988, 0.0543], ["Si", 0.0002, 0.8334, 0.0543], ["Si", 0.0006, 0.3343, 0.0545], ["C", 0.1667, 0.5, 0.0682], ["C", 0.3333, 0.8333, 0.0682], ["C", 0.1667, 1.0, 0.0682], ["C", 0.3333, 0.3333, 0.0682], ["C", 0.5, 0.6667, 0.0682], ["C", 0.5, 0.1667, 0.0682], ["C", 0.6667, 0.5, 0.0682], ["C", 0.8333, 0.8333, 0.0682], ["C", 0.6667, 1.0, 0.0682], ["C", 0.8333, 0.3333, 0.0682], ["C", 0.0, 0.6667, 0.0682], ["C", 0.0, 0.1667, 0.0682], ["Si", 0.1667, 0.5, 0.1093], ["Si", 0.3333, 0.8333, 0.1093], ["Si", 0.1667, 1.0, 0.1093], ["Si", 0.3333, 0.3333, 0.1093], ["Si", 0.5, 0.6667, 0.1093], ["Si", 0.5, 0.1667, 0.1093], ["Si", 0.6667, 0.5, 0.1093], ["Si", 0.8333, 0.8333, 0.1093], ["Si", 0.6667, 1.0, 0.1093], ["Si", 0.8333, 0.3333, 0.1093], ["Si", 0.0, 0.6667, 0.1093], ["Si", 0.0, 0.1667, 0.1093], ["C", 0.1667, 0.6667, 0.123], ["C", 0.3333, 0.0, 0.123], ["C", 0.1667, 0.1667, 0.123], ["C", 0.3333, 0.5, 0.123], ["C", 0.5, 0.8333, 0.123], ["C", 0.5, 0.3333, 0.123], ["C", 0.6667, 0.6667, 0.123], ["C", 0.8333, 0.0, 0.123], ["C", 0.6667, 0.1667, 0.123], ["C", 0.8333, 0.5, 0.123], ["C", 0.0, 0.8333, 0.123], ["C", 0.0, 0.3333, 0.123], ["Si", 0.1667, 0.6667, 0.164], ["Si", 0.3333, 0.0, 0.164], ["Si", 0.1667, 0.1667, 0.164], ["Si", 0.3333, 0.5, 0.164], ["Si", 0.5, 0.8333, 0.164], ["Si", 0.5, 0.3333, 0.164], ["Si", 0.6667, 0.6667, 0.164], ["Si", 0.8333, 0.0, 0.164], ["Si", 0.6667, 0.1667, 0.164], ["Si", 0.8333, 0.5, 0.164], ["Si", 0.0, 0.8333, 0.164], ["Si", 0.0, 0.3333, 0.164], ["C", 1.0, 0.5, 0.1775], ["C", 0.1667, 0.8333, 0.1775], ["C", 0.0, 0.0, 0.1775], ["C", 0.1667, 0.3333, 0.1775], ["C", 0.3333, 0.6667, 0.1775], ["C", 0.3333, 0.1667, 0.1775], ["C", 0.5, 0.5, 0.1775], ["C", 0.6667, 0.8333, 0.1775], ["C", 0.5, 1.0, 0.1775], ["C", 0.6667, 0.3333, 0.1775], ["C", 0.8333, 0.6667, 0.1775], ["C", 0.8333, 0.1667, 0.1775], ["Si", 1.0, 0.5, 0.2187], ["Si", 0.1667, 0.8333, 0.2187], ["Si", 0.0, 0.0, 0.2187], ["Si", 0.1667, 0.3333, 0.2187], ["Si", 0.3333, 0.6667, 0.2187], ["Si", 0.3333, 0.1667, 0.2187], ["Si", 0.5, 0.5, 0.2187], ["Si", 0.6667, 0.8333, 0.2187], ["Si", 0.5, 1.0, 0.2187], ["Si", 0.6667, 0.3333, 0.2187], ["Si", 0.8333, 0.6667, 0.2187], ["Si", 0.8333, 0.1667, 0.2187], ["C", 0.1667, 0.6667, 0.2324], ["C", 0.3333, 0.0, 0.2324], ["C", 0.1667, 0.1667, 0.2324], ["C", 0.3333, 0.5, 0.2324], ["C", 0.5, 0.8333, 0.2324], ["C", 0.5, 0.3333, 0.2324], ["C", 0.6667, 0.6667, 0.2324], ["C", 0.8333, 0.0, 0.2324], ["C", 0.6667, 0.1667, 0.2324], ["C", 0.8333, 0.5, 0.2324], ["C", 0.0, 0.8333, 0.2324], ["C", 0.0, 0.3333, 0.2324], ["H", 0.1667, 0.6667, 0.2556], ["H", 0.3333, 0.0, 0.2556], ["H", 0.1667, 0.1667, 0.2556], ["H", 0.3333, 0.5, 0.2556], ["H", 0.5, 0.8333, 0.2556], ["H", 0.5, 0.3333, 0.2556], ["H", 0.6667, 0.6667, 0.2556], ["H", 0.8333, 0.0, 0.2556], ["H", 0.6667, 0.1667, 0.2556], ["H", 0.8333, 0.5, 0.2556], ["H", 0.0, 0.8333, 0.2556], ["H", 0.0, 0.3333, 0.2556], ["La", 0.5085, 0.733, 0.8587], ["Sc", 0.2149, 0.5095, 0.653], ["O", 0.6047, 0.1854, 0.82], ["O", 0.6086, 0.3135, 0.7635], ["O", 0.656, 0.8457, 0.6301], ["Sc", 0.4131, 0.524, 0.7145], ["O", 0.0596, 0.4226, 0.6864], ["O", 0.2938, 0.9068, 0.8999], ["O", 0.3969, 0.6253, 0.6811], ["Sc", 0.8288, 0.7981, 0.9364], ["La", 0.1861, 0.6982, 0.9318], ["La", 0.1059, 0.7902, 0.7754], ["O", 0.9969, 0.0266, 0.8423], ["O", 0.3762, 0.0209, 0.6896], ["O", 0.02, 0.9416, 0.7663], ["La", 0.6852, 0.698, 0.66], ["O", 0.8454, 0.6462, 0.7821], ["La", 0.9442, 0.1459, 0.6657], ["O", 0.1828, 0.8558, 0.9636], ["O", 0.8482, 0.6574, 0.6908], ["O", 0.3016, 0.2057, 0.8975], ["O", 0.6743, 0.3432, 0.6312], ["O", 0.8374, 0.6626, 0.9642], ["La", 0.476, 0.6088, 0.9329], ["O", 0.3494, 0.4744, 0.8381], ["La", 0.1745, 0.1731, 0.7377], ["O", 0.7363, 0.731, 0.8544], ["O", 0.0178, 0.7366, 0.8378], ["O", 0.7135, 0.9402, 0.6886], ["O", 0.6029, 0.7682, 0.8015], ["O", 0.6285, 0.2947, 0.9659], ["La", 0.1387, 0.5986, 0.8554], ["O", 0.9762, 0.9796, 0.9623], ["La", 0.8414, 0.8261, 0.8105], ["O", 0.974, 0.2091, 0.7372], ["La", 0.1816, 0.9718, 0.8671], ["O", 0.6005, 0.6348, 0.7364], ["O", 0.9593, 0.8743, 0.8986], ["O", 0.5019, 0.0271, 0.629], ["Sc", 0.8406, 0.9499, 0.8759], ["O", 0.7449, 0.4451, 0.8568], ["La", 0.5394, 0.1234, 0.7308], ["O", 0.8556, 0.177, 0.9648], ["O", 0.3584, 0.0117, 0.7738], ["Sc", 0.8524, 0.6488, 0.8755], ["O", 0.3833, 0.329, 0.706], ["La", 0.6927, 0.0329, 0.9337], ["O", 0.6709, 0.8193, 0.9634], ["La", 0.7699, 0.2216, 0.8641], ["O", 0.1706, 0.8188, 0.6298], ["O", 0.3174, 0.6227, 0.8937], ["O", 0.6476, 0.2104, 0.9062], ["O", 0.5066, 0.4944, 0.6335], ["La", 0.7891, 0.9329, 0.733], ["La", 0.7929, 0.4474, 0.9349], ["La", 0.7584, 0.5292, 0.7335], ["O", 0.0321, 0.0286, 0.6987], ["O", 0.9908, 0.5872, 0.8955], ["O", 0.1783, 0.355, 0.9641], ["O", 0.5022, 0.9908, 0.9644], ["Sc", 0.4354, 0.2088, 0.7968], ["La", 0.8685, 0.478, 0.6618], ["O", 0.673, 0.8335, 0.9059], ["O", 0.6337, 0.9952, 0.7535], ["O", 0.8307, 0.1807, 0.6302], ["O", 0.8433, 0.664, 0.6313], ["La", 0.4825, 0.8787, 0.6628], ["O", 0.2601, 0.4714, 0.7441], ["La", 0.5368, 0.9547, 0.8018], ["La", 0.4115, 0.1059, 0.933], ["O", 0.901, 0.1373, 0.8971], ["La", 0.458, 0.5351, 0.7862], ["O", 0.1627, 0.3282, 0.632], ["O", 0.3454, 0.6687, 0.964], ["O", 0.0407, 0.5072, 0.6293], ["O", 0.2866, 0.2722, 0.7835], ["La", 0.1424, 0.2568, 0.8243], ["La", 0.4911, 0.3698, 0.8619], ["O", 0.6883, 0.3269, 0.6992], ["O", 0.6881, 0.9805, 0.8492], ["La", 0.1096, 0.1831, 0.9327], ["Sc", 0.0618, 0.4226, 0.7303], ["O", 0.302, 0.1723, 0.9651], ["O", 0.3233, 0.1695, 0.8357], ["O", 0.3416, 0.773, 0.8288], ["O", 0.9873, 0.3715, 0.8326], ["O", 0.5106, 0.49, 0.9659], ["O", 0.009, 0.5643, 0.748], ["La", 0.7834, 0.4298, 0.8066], ["La", 0.1206, 0.923, 0.6645], ["O", 0.5601, 0.4255, 0.8119], ["O", 0.9883, 0.9941, 0.6325], ["O", 0.2988, 0.1358, 0.631], ["O", 0.7109, 0.5901, 0.9098], ["O", 0.0002, 0.5105, 0.9632], ["La", 0.4746, 0.258, 0.663], ["O", 0.3407, 0.6834, 0.6291]]}, "definitions": "The barrier for holes is the channel's valence edge less the insulator's, and that for electrons is the insulator's conduction edge less the channel's. By our own rule, the glass's valence edge passes over one filled level for every 20 anions, which in oxides usually puts it 0.2 to 0.7 eV under the highest, and with nitrogen can put it further. Its conduction edge passes over up to as many empty levels that are spread over fewer than ten atoms.", "notes_on_the_results": {"known_limit": "Against 12 measured cases on GaN and SiC, ten of this method's conduction edges were within about 0.8 eV, as often high as low. MgO's was about 3 eV too low, and that of an oxide of Al and Ti 1.5 eV too high. So a change in the barrier for electrons between insulators was no better than predicting none. "}, "run_times": ["r²SCAN and HSE06 on the channel's crystal (8 atoms): 8 s on 16 vCPUs (Intel Xeon).", "melt, quench and vibrations of the glass with PET-MAD, 6 runs (100 atoms): 1,864 to 2,225 s each on 4 vCPUs (AMD EPYC).", "r²SCAN relaxation of the glass in the DFT code, 6 runs (100 atoms): 293 to 573 s each on 16 vCPUs (AMD EPYC, Intel Xeon).", "levels of the glass in the DFT code, once with HSE06 and twice with dielectric-dependent PBE0, 6 runs (100 atoms): 297 to 589 s each on 16 vCPUs (AMD EPYC, Intel Xeon).", "melt and quench of the insulator on the channel with PET-MAD, 10 runs (265 atoms): 746 to 1,531 s each on 16 vCPUs (AMD EPYC, Intel Xeon).", "r²SCAN relaxation of the stack in the DFT code, 10 runs (361 atoms): 221 to 709 s each on 16 vCPUs (AMD EPYC, Intel Xeon)."]}